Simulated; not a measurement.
{"formula": "ScTiNiSi2", "space_group": "C2/m", "property": "relaxed structure and formation energy", "method": {"name": "r²SCAN", "program": "dft", "known_error": "On alloys and other crystals with few anions or none in our tests, it missed measured formation enthalpies by 0.05 eV per atom and volumes by 1.5% on average. Its competing phases and elements may have used any of our builds. Put on one zero, their energies agreed within 0.13 meV per atom in nine of ten, but about one magnetic run in fifty ended in another state."}, "notes": ["A learned potential took the relaxation's first steps, and DFT finished it. No distortion of lower symmetry was looked for, except any that an order of spins or orbitals brings, so the crystal may be unstable against one.", "The hull is built from a list of measured and predicted phases of these elements, in the same method. Most of those were relaxed by a learned potential and then loosely by DFT, which in a few left the potential's cell as it was.", "In our tests the cohesive energies of 22 transition metals missed by 0.4 eV per atom on average, and a compound carries its elements' errors in proportion.", "The states at the Fermi level are averaged over about 0.1 eV.", "A label such as Si1 counts that element's sites, in the structure's order.", "Our list of phases has no other structure of this formula, so none was compared."], "values": {"formation_energy_eV_per_atom": -0.841, "energy_above_hull_meV_per_atom": 30, "cohesive_energy_eV_per_atom": 5.38, "band_gap_eV": 0.0, "states_at_fermi_level_per_eV_per_atom": 0.45, "unenhanced_sommerfeld_coefficient_mJ_per_K2_per_mol_of_atoms": 1.07, "density_g_per_cm3": 4.63, "volume_Å3_per_atom": 14.88, "magnetic_order": "none", "dimensions_of_bonding": 3, "is_polar": false, "nearest_neighbours_Å": {"Ni–Si": 2.24, "Ti–Si": 2.64, "Sc–Si": 2.67}, "neighbours": {"Sc": "7 Si at 2.67 to 2.98 Å, 4 Ni (1 at 2.74, 2 at 2.78 and 1 at 2.93 Å), 4 Ti (1 at 3.25, 2 at 3.33 and 1 at 3.39 Å) and 1 Sc at 3.26 Å", "Ti": "6 Si at 2.64 to 2.80 Å, 2 Ni at 2.94 Å, 3 Ti (1 at 2.94 and 2 at 3.34 Å) and 4 Sc (1 at 3.25, 2 at 3.33 and 1 at 3.39 Å)", "Ni": "4 Si (2 at 2.24, 1 at 2.30 and 1 at 2.39 Å), 4 Sc (1 at 2.74, 2 at 2.78 and 1 at 2.93 Å) and 2 Ti at 2.94 Å", "Si1": "3 Ni (2 at 2.24 and 1 at 2.39 Å), 1 Si at 2.48 Å, 1 Ti at 2.70 Å and 5 Sc (2 at 2.83, 2 at 2.84 and 1 at 2.98 Å)", "Si2": "1 Ni at 2.30 Å, 1 Si at 2.39 Å, 5 Ti (2 at 2.64, 1 at 2.69 and 2 at 2.80 Å) and 2 Sc at 2.67 Å"}, "shortest_distances_of_other_pairs_Å": {"Ni–Ni": 3.19}, "lowest_mixture_of_other_formulas": [{"formula": "TiNiSi", "space_group": "Pnma", "share_of_atoms": 0.323, "formation_energy_eV_per_atom": -0.867, "structure_is_from": "the Materials Project"}, {"formula": "Sc3Ni2Si4", "space_group": "Pnma", "share_of_atoms": 0.277, "formation_energy_eV_per_atom": -0.863, "structure_is_from": "the Materials Project"}, {"formula": "Sc2Ti3Si4", "space_group": "P2_1/c", "share_of_atoms": 0.277, "formation_energy_eV_per_atom": -0.87, "structure_is_from": "Alexandria"}, {"formula": "Sc3Ni2Si3", "space_group": "Cmcm", "share_of_atoms": 0.123, "formation_energy_eV_per_atom": -0.904, "structure_is_from": "the Materials Project"}], "energy_above_that_mixture_meV_per_atom": 30}, "structure": {"cell": {"a": 9.378, "b": 3.916, "c": 9.22, "beta": 118.48}, "sites": [["Sc", "4i", 0.0041, 0, 0.1789], ["Ti", "4i", 0.1781, 0, 0.5968], ["Ni", "4i", 0.2815, 0, 0.1486], ["Si", "4i", 0.3498, 0, 0.9295], ["Si", "4i", 0.4725, 0, 0.6138]], "relaxed_in": "r²SCAN", "before_relaxation": {"source": "a guess, made by putting other elements into a known structure and scaling its cell", "space_group": "C2/m", "cell": {"a": 9.552, "b": 3.856, "c": 9.233, "beta": 117.9}, "sites": [["Sc", "4i", 0, 0, 0.1743], ["Ti", "4i", 0.1862, 0, 0.6002], ["Ni", "4i", 0.2781, 0, 0.1416], ["Si", "4i", 0.356, 0, 0.9336], ["Si", "4i", 0.4826, 0, 0.6207]]}}, "notes_on_the_results": {"notes": ["The formation energy is relative to hcp Sc (ferromagnetic in r²SCAN, unlike the real metal; the moments lower that metal by about 40 meV per Sc atom), ω-Ti (lower in r²SCAN than its usual form), ferromagnetic fcc Ni and diamond Si.", "No lower state came from starting with parallel or opposed spins."]}, "run_times": {"relaxation_and_ground_state": ["The learned potential PET-OMat, first guess at the structure, which DFT may not use (10 atoms): 6 s on 4 vCPUs (AMD EPYC).", "r²SCAN single point, 3 runs (10 atoms): from 12 s (240 k-points, light settings) to 15 s (64 k-points, spin-polarised) on 4 vCPUs (AMD EPYC), summing to 40 s.", "r²SCAN single point, 9 runs: from 9 s to 25 s (both of those: 20 atoms, 120 k-points, spin-polarised, light settings) on 16 vCPUs (AMD EPYC), summing to 2.3 min.", "r²SCAN relaxation (10 atoms, 288 k-points, 6 steps): 12 s on 16 vCPUs (AMD EPYC).", "r²SCAN single point with band energies (10 atoms, 300 k-points, bands at 432 k-points): 18 s on 16 vCPUs (AMD EPYC).", "Together these used 48 vCPU-minutes."]}}